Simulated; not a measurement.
{"formula": "PdC10N2H10Cl4", "space_group": "C2/m", "property": "orbital make-up of the electronic states", "method": {"name": "r²SCAN+rVV10, with Löwdin's projections of the states", "program": "our DFT code", "known_error": "In our tests on 61 crystals, our DFT code and VASP agreed within 0.05 eV on a centre and 1 point on a share nine times in ten, but another choice of orbitals often changes a share by 10 to 60% of itself, and typically moves a centre by 0.1 eV, or by 0.3 for an early metal's d and 0.7 for a metal's p."}, "notes": ["Our DFT code projects the states on free atoms' orbitals, made orthogonal by Löwdin's method, and our own script averages over energy, so counts and shares are approximate.", "A shell's centre is the mean energy of the middle 80% of its filled states, over all its element's atoms, and its marks are the means around their 10% and 90% points. Its count includes its share of the bonds, so a formally empty shell has one too.", "Energies are from the valence-band top, and states are counted down to −12 eV. A shell may have gaps between its marks, so its centre is a mean and needn't be a level. Weight in a distant band can pull a mark far out, and the centre too.", "The shares of the highest filled and the lowest empty state are means over any states that are degenerate with them. Those within 0.3 eV can differ, since a flatter band nearby can outweigh that state.", "The rest of the states lies in shells that aren't named, such as most elements' outer s, or in no orbital, as between the atoms. Most metals' empty p shells aren't projected on, so their neighbours' counts and shares take in part of that weight."], "caution": "Some of these results are doubtful; see the notes after them.", "structure": {"cell": {"a": 10.042, "b": 11.738, "c": 6.743, "beta": 130.19}, "sites": [["N", "4i", 0.2841, 0, 0.8389], ["H", "4i", 0.2175, 0, 0.6418], ["H", "8j", 0.0541, 0.3156, 0.6834], ["H", "8j", 0.2088, 0.3243, 0.1544], ["Pd", "2a", 0, 0, 0], ["C", "4i", 0.4553, 0, 0.3604], ["C", "8j", 0.0884, 0.3979, 0.7764], ["C", "8j", 0.1746, 0.3999, 0.0382], ["Cl", "8j", 0.1105, 0.1393, 0.3133]], "relaxed_in": "r²SCAN+rVV10", "starting_structure": "a measured one from the Crystallography Open Database"}, "values": {"filled_shells": {"N 2p": {"electrons_per_atom": 3.2, "centre_eV": -7.39, "lower_mark_eV": -11.0, "upper_mark_eV": -3.5}, "H 1s": {"electrons_per_atom": 0.6, "centre_eV": -7.02, "lower_mark_eV": -10.5, "upper_mark_eV": -4.5}, "Pd 4d": {"electrons_per_atom": 8.8, "centre_eV": -1.35, "lower_mark_eV": -4.0, "upper_mark_eV": 0.0}, "C 2p": {"electrons_per_atom": 2.6, "centre_eV": -5.82, "lower_mark_eV": -9.8, "upper_mark_eV": -2.3}, "Cl 3p": {"electrons_per_atom": 5.5, "centre_eV": -2.06, "lower_mark_eV": -3.9, "upper_mark_eV": -0.5}}, "shares_within_0.3_eV_of_the_valence_band_top_percent": {"Pd 4d": 64, "Cl 3p": 31, "C 2p": 1, "the rest": 4}, "shares_within_0.3_eV_of_the_conduction_band_bottom_percent": {"C 2p": 72, "N 2p": 24, "Cl 3p": 1, "Pd 4d": 1, "the rest": 3}, "shares_of_the_highest_filled_state_percent": {"Pd 4d": 58, "Cl 3p": 40, "C 2p": 1, "the rest": 2}, "shares_of_the_lowest_empty_state_percent": {"C 2p": 69, "N 2p": 27, "the rest": 3}}, "ground_state": {"method": "r²SCAN+rVV10", "program": "our DFT code", "energy_above_hull_meV_per_atom": 180, "magnetic_order": "none"}, "notes_on_the_results": {"notes": ["What a shell has below the lowest energy that is counted, as in the 2s bands of N, O and F, is left out, so its count can be short. That limit may run through a band here, so the marks and centres of N 2p and H 1s may depend on it.", "The remaining notes are on the crystal's structure and ground state.", "In our tests on crystals of molecules, so narrow a gap in r²SCAN+rVV10 was typically 25 to 40% narrower than HSE06's."]}, "run_times": {"this_property": ["Our DFT code, r²SCAN+rVV10 single point with density of states (27 atoms, 5×5×5 k-mesh, 10×10×10 k-mesh for the density of states): 1.9 min on 16 vCPUs (Intel Xeon)."]}}